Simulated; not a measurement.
{"formula": "VRhAl5", "space_group": "P4/mmm", "property": "Bader charges", "method": {"name": "r²SCAN, with Bader's analysis of the density", "program": "our DFT code", "known_error": "In our tests on over 100 crystals, our DFT code's and VASP's mean charges of an element differed by 0.01 e in the median, and by about 0.3 e at most, in perchlorates, where our DFT code's match a calculation with all the electrons."}, "notes": ["Sites are numbered by element in the order of the structure's list, and are given only where an element's atoms differ by 0.05 e or more.", "A Bader charge is not an oxidation state: in a salt it's usually smaller, and in an alloy it also counts how the atoms share the space.", "Our own script averages the atoms' charges, and gives any maximum of the density on a bond between two like atoms of a non-metal or metalloid to those atoms.", "Electrons between the atoms, as in an electride, count as an atom's unless the density has a maximum there.", "The remaining notes are on the crystal's structure and ground state.", "r²SCAN can give a metal moments that are too large, or that the real one lacks, and can choose the wrong order."], "caution": "The crystal's structure or ground state is in some doubt; see the notes after the results.", "values": {"mean_charges_e": {"V": 0.44, "Rh": -4.18, "Al": 0.75}, "charges_of_unlike_sites_e": {"Al1": -0.66, "Al2": 1.1}, "mean_basin_volumes_Å3": {"V": 13.6, "Rh": 34.0, "Al": 12.4}}, "structure": {"cell": {"a": 4.152, "c": 6.364}, "sites": [["V", "1a", 0, 0, 0], ["Rh", "1b", 0, 0, 0.5], ["Al", "1c", 0.5, 0.5, 0], ["Al", "4i", 0, 0.5, 0.2831]], "relaxed_in": "r²SCAN", "starting_structure": "a calculated one from the Alexandria database"}, "ground_state": {"method": "r²SCAN", "program": "our DFT code", "energy_above_hull_meV_per_atom": 73, "magnetic_order": "ferromagnetic", "kind_of_order_is_decided_in_this_method": false}, "notes_on_the_results": {"notes": ["The remaining notes are on the crystal's structure and ground state.", "The magnetic order is undecided, since the lowest states are too close to rank with confidence."]}, "run_times": {"this_property": ["Our DFT code, r²SCAN single point with Bader charges (7 atoms, 784 k-points, spin-polarised): 73 s on 4 vCPUs (Intel Xeon)."]}}